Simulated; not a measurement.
{"title": "A matched pair for the selective deposition of HfO₂: Hf(OiPr)₄, with no inhibitor, on Cu(111) and on SiOCH", "precursor": "Hf(OiPr)₄ [tetraisopropoxohafnium]", "series": ["Selective deposition: each precursor, with no inhibitor, on two surfaces. The first is bare Cu(111), and the second is methylated amorphous SiO₂ (a model of SiOCH), with 2.8 Si–CH₃ and 1.4 OH per nm²", "Selective deposition: Hf(OiPr)₄ [tetraisopropoxohafnium], with no inhibitor, on two surfaces. The first is bare Cu(111), and the second is each member in turn"], "method": "Plane-wave PAW DFT, on periodic slabs. Learned potentials quenched any glass and proposed the poses and paths, and r²SCAN+rVV10 refined the lowest, so it gives the structures, bond lengths and charges. The other functionals' energies are single points on those structures, with hybrids only where the slab has a gap. A lower pose or path may exist, and only a few sorts of first reaction were searched.", "known_errors": "Such calculations failed our test of whether they predict a measured selectivity. A kinetic rule, which we fixed beforehand, turned their energies into a call of growth on one surface, on the other, or with no selectivity. It was right for 22 of 50 published cases (44%), where always saying “no selectivity” is right for 25. Of the 25 selective cases it got 6 and had 3 backwards, and it called 9 of the other 25 selective. Where all the functionals agreed it was right for 19 of 38. On 24 further cases it got 11, as does that same guess. This tests the slabs, the energies and that rule together, and says nothing of any one energy's accuracy. The simpler comparisons of rates that are given here weren't tested themselves, and neither they nor the methods' agreement should be read as a forecast of whether or where a film grows. Each surface is one small, ideal patch, which is taken to stay as it is. A rate is that of the most reactive site that was found, however scarce, so a face with few such sites can seem as reactive as one with many. Steps, grain boundaries, dirt, later reactions, the precursor's decomposition in the gas and the growth of nuclei are left out, so a ratio of first steps' rates isn't a film's selectivity. This method's transition states missed our check against measurements: r²SCAN+rVV10 put 18 of 19, mostly of small molecules on silicon and metals, lower against the gas than experiments do, and was off by 0.38 eV on average (76% of their mean size, or 3.7 decades in a rate at 250 °C), and rev-vdW-DF2 by 0.30 eV (59%). A second check judged r²SCAN+rVV10's mean errors by pass marks that we fixed beforehand. Its measurements are mostly of small molecules, and its desorptions mostly of weakly bound ones, near 200 K. The 55 free-energy barriers to desorption from metals were 22% off, mostly too high, which passes, but is no better than guessing one value for all (rev-vdW-DF2 was 30% off, mostly too low, and misses). Without Au and Ag r²SCAN+rVV10's error is 32%, which would miss. The 31 on bare oxides and graphite were 18% off, which passes (rev-vdW-DF2 was 29% off, and misses). The 20 prefactors of desorption were 1.5 decades off, mostly too high, which only just passes, but is no better than guessing one value for all. The 16 free-energy barriers to a first reaction on metals were 26% off, mostly too low, which misses (rev-vdW-DF2 was 26% off, mostly too low, and misses). The 14 free-energy barriers to a layer's decomposition on metals were 51% off, mostly too high, which misses, and is no better than guessing one value for all (rev-vdW-DF2 was 50% off, and misses). The worst was four times too high, in a perfect layer that left its fragments no free site, and 3 more layers gave no value. The 10 chances that a precursor reacts at a collision were 4.2 decades off, too high in 8, which misses, and is no better than guessing one value for all (rev-vdW-DF2 was 4.0 decades off, too high in 8, and misses). About half of those references are our estimates from the dose that saturates a face, whereas the calculation is for its best site. The 12 chances that H₂ or CH₄ reacts at a collision with a metal were 1.6 decades off, too high in 12, which passes (rev-vdW-DF2 was 1.0 decades off, too high in 10, and passes). The 43 full layers' densities were 27% off, which misses. On metals the outcome was right for 42 of 43 molecules that react on heating, and 18 of 27 that leave whole, which misses. Another 5 of its slowest cases hadn't ended. No rate was checked for a precursor of Mo, Ru or Hf, on a native oxide, or for any precursor on a layer. The SiOCH slab may not be in its lowest form. ", "definitions": "Energies are electronic ones, in eV, with no zero-point term. A binding energy, a top and a reaction energy count from the surface and the molecule apart, and are negative where they lie lower. A reaction's top is its highest saddle, or what stands in for one, and its products may lie higher still. Its barrier is that top above the whole molecule's bound state, as it's given. No barrier was searched between that state and the gas or a path's start, so the desorption barrier is taken as the binding's size. A reaction's values are those of the site where its path was followed, and its product may lie lower at another. A table of the fastest reaction's rates takes each method's own fastest at each temperature. A star marks what is bound to the surface, and ·H a molecule or ligand that has taken up a hydrogen.", "rates": {"about": "Rates are by transition-state theory, from each named method's energies on r²SCAN+rVV10's structures, with a value for each temperature. The spread is the range of the methods' logarithms. rev-vdW-DF2 and optB88-vdW are close kin, so their agreement shows little. Gases are ideal, with their translation, rigid rotation, symmetry number and spin. Calculated vibrations are r²SCAN+rVV10's harmonic ones, of the whole molecule and of the surface's light atoms that it engages. A small imaginary one counts as real, and any under 50 cm⁻¹ is raised to that. Every site is taken to cover 0.2 nm², to match the calculated one, to ignore its neighbours and to trap each molecule that strikes it while it's empty. Desorption follows from that by detailed balance. “At once” marks a constant over kT/h, about 10¹³ s⁻¹, where this theory fails and no spread is given. A reaction's rate is how fast an unreacted site is converted for good, if that were its only reaction. A product can fall back until its by-product leaves, or until a further step uses it up, which is assumed to take a second. Only the time that a site spends unreacted is counted, so a rate can exceed that step's. An H atom that splits off an arriving molecule on a metal is assumed not to return. The rate includes the wait for a molecule, so it can't exceed the collisions, and methods that all reach that limit may still differ on the barrier. Tunnelling, other conformers and a weakly bound molecule's free gliding are left out, so the spread isn't the whole error. These are single steps on an ideal face, and not rates of growth.", "celsius": [150, 250, 350], "pressures_Pa": {"precursor": 10}}, "surfaces": {"Cu(111)": {"is": "bare Cu(111)", "work_function_eV": {"r²SCAN+rVV10": 4.94}}, "SiOCH": {"is": "methylated amorphous SiO₂ (a model of SiOCH), with 2.8 Si–CH₃ and 1.4 OH per nm²", "note": "This is one patch of 1.5 nm² of one glass, whose sites differ from each other and from other patches'. It has strained small rings, and hollows about 5 Å deep. Its methyls are all on top, where a real low-k film also has them inside, and often pores.", "slab's_band_edges_from_the_vacuum_eV": {"r²SCAN+rVV10": {"highest_filled": -7.73, "lowest_empty": -1.43}, "HSE06-D3(BJ)": {"highest_filled": -8.57, "lowest_empty": -1.24}}}}, "precursor_on_the_clean_surfaces": {"Cu(111)": {"cell": "1.48 nm², 108 atoms before the gas, 3×3 k-points and 540 eV", "whole_molecule": {"held_by": "2 bonds between its O and the face's Cu and 3 bonds between its Hf and the face's Cu", "shortest_distances_Å": {"its O to the face's Cu": 2.12, "its Hf to the face's Cu": 3.16}, "its_most_stretched_bond": "Hf–O, by 4%", "bader_charge_of_the_bound_molecule_e": -0.06, "binding_energy_eV": {"r²SCAN+rVV10": -1.99, "rev-vdW-DF2": -1.39, "optB88-vdW": -1.7, "spread": "0.60 eV (30%)"}, "vibrations": "calculated", "desorption": {"log10_prefactor_per_second_at_250_C": 19.8, "log10_rate_constant_per_second": {"r²SCAN+rVV10": [-3.6, 0.9, 3.9], "rev-vdW-DF2": [3.6, 6.7, 8.8], "optB88-vdW": [-0.1, 3.7, 6.2], "spread": [7.2, 5.8, 4.9]}}}, "fastest_reaction_by_r²SCAN+rVV10_at_250_C": {"equation": "Hf(OiPr)₄ → C₁₂H₂₇HfO₄* + H*, by C–H scission", "doubts": ["Some of these results are doubtful; see the notes after them."], "sort": "scission of one of its C–H bonds", "lengths_at_its_top_Å": {"C–H, parting": 1.74}, "bader_charge_of_the_gas's_atoms_at_its_end_e": 0.19, "barrier_eV": {"r²SCAN+rVV10": 0.97, "rev-vdW-DF2": 0.99, "optB88-vdW": 1.01, "spread": "0.04 eV (4%)"}, "top_eV": {"r²SCAN+rVV10": -1.02, "rev-vdW-DF2": -0.4, "optB88-vdW": -0.69, "spread": "0.62 eV (61%)"}, "reaction_energy_eV": {"r²SCAN+rVV10": -1.32, "rev-vdW-DF2": -0.68, "optB88-vdW": -0.97, "spread": "0.64 eV (48%)"}, "vibrations": "calculated", "log10_prefactor_per_second_at_250_C": 12.4, "notes_on_the_results": {"doubts": ["By r²SCAN+rVV10 at 250 °C its H could return within a second, so its rate holds only if that H is carried off."]}}, "log10_rate_of_the_fastest_reaction_per_site_per_second": {"r²SCAN+rVV10": [2.7, 3.9, 4.0], "rev-vdW-DF2": [2.3, 1.7, 0.9], "optB88-vdW": [2.2, 3.7, 3.2], "spread": [0.5, 2.2, 3.1]}, "other_reactions": [{"equation": "Hf(OiPr)₄ → Hf(OiPr)₃* + OiPr*", "r²SCAN+rVV10": {"top_eV": -1.44, "reaction_energy_eV": -1.75}, "notes_on_the_results": {"doubts": ["At 250 °C its product mostly falls back."]}}]}, "SiOCH": {"cell": "1.45 nm², 109 atoms before the gas, 1×1 k-points and 540 eV", "whole_molecule": {"held_by": "1 bond between its Hf and the face's O and 1 bond between its O and the face's Si", "shortest_distances_Å": {"its Hf to the face's O": 2.16, "its O to the face's Si": 1.8}, "its_most_stretched_bond": "Hf–O, by 15%", "bader_charge_of_the_bound_molecule_e": -0.01, "binding_energy_eV": {"r²SCAN+rVV10": -1.43, "rev-vdW-DF2": -1.19, "optB88-vdW": -1.68, "HSE06-D3(BJ)": -1.48, "ωB97M-V": -1.57, "spread": "0.49 eV (34%)"}, "vibrations": "calculated", "desorption": {"log10_prefactor_per_second_at_250_C": 22.0, "log10_rate_constant_per_second": {"r²SCAN+rVV10": [6.6, 9.5, 11.5], "rev-vdW-DF2": [9.4, 11.8, "at once"], "optB88-vdW": [3.6, 7.1, 9.5], "HSE06-D3(BJ)": [5.9, 9.0, 11.0], "ωB97M-V": [4.9, 8.2, 10.4], "spread": [5.8, 4.7, null]}}}, "fastest_reaction_by_r²SCAN+rVV10_at_250_C": {"equation": "O–H* + Hf(OiPr)₄ → O–Hf(OiPr)₃* + iPrOH", "sort": "exchange of its OiPr with the face's O–H", "lengths_at_its_top_Å": {"O–H, parting": 1.17, "H–O, forming": 1.25, "Hf–O, forming": 2.39}, "barrier_eV": {"r²SCAN+rVV10": 0.24, "rev-vdW-DF2": 0.18, "optB88-vdW": 0.14, "HSE06-D3(BJ)": 0.24, "ωB97M-V": 0.32, "spread": "0.18 eV (75%)"}, "top_eV": {"r²SCAN+rVV10": -1.19, "rev-vdW-DF2": -1.01, "optB88-vdW": -1.54, "HSE06-D3(BJ)": -1.25, "ωB97M-V": -1.25, "spread": "0.53 eV (45%)"}, "reaction_energy_with_the_by_product_in_the_gas_eV": {"r²SCAN+rVV10": -0.76, "rev-vdW-DF2": -0.71, "optB88-vdW": -0.98, "HSE06-D3(BJ)": -0.95, "ωB97M-V": -0.84, "spread": "0.27 eV (36%)"}, "desorption_barrier_of_the_by_product_eV": {"r²SCAN+rVV10": 0.99, "rev-vdW-DF2": 0.85, "optB88-vdW": 1.09, "HSE06-D3(BJ)": 0.9, "ωB97M-V": 1.04, "spread": "0.24 eV (24%)"}, "vibrations": "calculated", "log10_prefactor_per_second_at_250_C": 13.1}, "log10_rate_of_the_fastest_reaction_per_site_per_second": {"r²SCAN+rVV10": [4.1, 4.1, 3.9], "rev-vdW-DF2": [4.1, 4.0, 3.1], "optB88-vdW": [4.1, 4.1, 4.0], "HSE06-D3(BJ)": [4.1, 4.1, 4.0], "ωB97M-V": [4.1, 4.1, 4.0], "spread": [0.0, 0.1, 0.9]}}}, "comparison": {"about": "These are calculated steps on ideal slabs, and no forecast of whether or where a film grows, even where the methods agree. A rule that we built on such steps called 22 of 50 published cases of selective deposition rightly (44%), where always saying “no selectivity” gets 25. What follows comes from the same states as the rates above. The precursor's uptake is how often an empty site gains it for at least a second. Where the bound molecule stays that long, every collision is assumed to count, less any that a calculated saddle before that state turns back. Otherwise it's the collisions times the chance of its likeliest reaction that leaves its central atom there. It has a range where a product can fall back or carry that atom off, or where the whole molecule, if it ignored its neighbours, would fill most sites but leaves within a second, as the further step that uses that state up takes a second or no time. Where r²SCAN+rVV10 has a by-product leave within that second, its calculated exit is the further step, and gives no range.", "log10_of_the_precursor's_uptake_on_Cu(111)_over_that_on_SiOCH": {"r²SCAN+rVV10": [0.0, 0.0, 0.1], "rev-vdW-DF2": ["-1.2 to 0.0", "-2.3 to -0.6", "-2.2 to -0.8"], "optB88-vdW": [0.0, -0.1, -0.8], "spread": [1.2, 2.3, 2.3]}, "at_250_C": "By r²SCAN+rVV10, on Cu(111) the precursor is taken up by reacting (Hf(OiPr)₄ → C₁₂H₂₇HfO₄* + H*, by C–H scission), at about 10^4 s⁻¹. On Cu(111) that holds only if the H that it loses doesn't return, which is unlikely unless it reacts further, as the step is uphill in free energy even with that H gone as H₂. On SiOCH the precursor is taken up by reacting (O–H* + Hf(OiPr)₄ → O–Hf(OiPr)₃* + iPrOH), at about 10^4 s⁻¹. Its calculated uptake is within tenfold on the two by r²SCAN+rVV10 and optB88-vdW, but left undecided between the two by rev-vdW-DF2. It's over 1 s⁻¹ on both by all 3 methods."}, "run_times": {"about": "Measured hours of all the calculations that this pair draws on, most of which other records share. A card is a GPU.", "programs": ["dft", "dft", "PET-MAD-S 1.6.0", "dft-python", "simple-dftd3 1.7"], "r²SCAN+rVV10": {"core_hours": 2347.24}, "rev-vdW-DF2": {"core_hours": 93.03}, "optB88-vdW": {"core_hours": 106.53}, "HSE06-D3(BJ)": {"core_hours": 14.19, "card_hours": 0.01}, "ωB97M-V": {"core_hours": 126.51, "card_hours": 0.01}, "searches, and other runs": {"core_hours": 310.08, "card_hours": 0.04}}}